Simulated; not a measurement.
{"formula": "Ag", "space_group": "P6_3/mmc", "property": "vacancy", "of": {"defect": "Ag vacancy", "site": ["Ag", "2a", 0, 0, 0], "charge": 0}, "method": {"name": "r²SCAN supercell, relaxed in a fixed cell", "program": "dft", "known_error": "In 25 pure metals the vacancy's energy was 0.3 eV from the measured one on average and up to 1.1 eV off; no alloy or metallic compound was checked, and of magnetic compounds only two oxides, whose O vacancies were 0.3 and 0.9 eV too high."}, "notes": ["It is in a supercell of 48 atoms that repeats every 9.5 Å.", "An element's sites are numbered in the order in which the structure lists them."], "values": {"formation_energy_with_its_atom_put_in_its_element_eV": 0.84, "the_same_with_no_atom_moved_eV": 0.87, "element_as": "fcc Ag (space group Fm-3m)", "change_of_net_moment_muB": 0.0}, "measured": ["Measured on Ag (Fm-3m): vacancy formation energy 1.09 eV (near the melting point, equilibrium measurements).", "Measured on Ag (Fm-3m): vacancy formation energy 1.09 eV (single vacancy, bulk and X-ray expansion).", "Measured on Ag (Fm-3m): vacancy formation energy 1.04 eV (quenched-in resistivity)."], "structure": {"cell": {"a": 2.9, "c": 9.504}, "sites": [["Ag", "2a", 0, 0, 0], ["Ag", "2c", "1/3", "2/3", 0.25]], "relaxed_in": "r²SCAN", "starting_structure": "a calculated one from the Materials Project"}, "ground_state": {"method": "r²SCAN", "program": "dft", "energy_above_hull_meV_per_atom": 0, "magnetic_order": "none"}, "notes_on_the_results": {"notes": ["Of the sites that DFT relaxed, the cheapest is Ag1.", "Relaxing moves the nearest atoms: 12 Ag by 0.04 Å inwards on average.", "The final run's finer k-points raised the vacancy's energy by 0.08 eV, which is included. A learned potential (PET-OMat) gave DFT its first guesses, and found no other low minimum by pushing the atoms around this vacancy. Also relaxed: Ag2, at the same energy (its largest move is Ag's 0.04 Å)."]}, "run_times": {"this_property": ["The learned potential PET-OMat, relaxations of a supercell with a vacancy (47 atoms, 2 defect positions): 31 s on 16 vCPUs (AMD EPYC).", "r²SCAN relaxation in a fixed cell, 3 runs (3×3×3 k-mesh): from 27 s (47 atoms, 3 steps) to 39 s (47 atoms, 4 steps) on 16 vCPUs (AMD EPYC), summing to 97 s.", "r²SCAN single point, 7 runs (47 atoms): from 17 s (3×3×3 k-mesh) to 97 s (6×6×6 k-mesh) on 16 vCPUs (AMD EPYC), summing to 6.0 min.", "r²SCAN single point, 3 runs: from 5 s (4 atoms, 324 k-points) to 72 s (47 atoms, 3×3×3 k-mesh) on 4 vCPUs (AMD EPYC), summing to 89 s.", "Together these used 2.3 vCPU-hours.", "Its runs, timed or not, include those on the perfect crystal, but not any shared ones behind its element's energy."]}}